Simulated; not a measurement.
{"material": "amorphous Hf₀.₇Al₀.₃O₁.₈₅ on Si", "family": "amorphous insulators on silicon, germanium and other cubic channels", "design": {"channel": "Si", "host": "Hf", "guest": "Al", "share": 0.3, "nitrogen": 0}, "what": "one periodic stack of amorphous Hf₀.₇Al₀.₃O₁.₈₅ and Si(001), with two interfaces", "formula": "Al12Hf28O90Si88", "method": "A stack is periodic, with two abrupt interfaces on Si(001), and has no native oxide, interlayer, hydrogen or fixed charge. The insulator has just enough extra anions to take the electrons of the faces' cut bonds. The insulator was melted and quenched between the faces by the learned potential PET-MAD, with every mass set to 25 u, under restraints that keep the channel whole, its back bonds free of anions, the anions apart and the film unpolarised. Then r²SCAN relaxed it for up to about eight steps at one k-point, with the channel's inner planes held, and lined up the two sides by the potentials at their atoms. The insulator's edges are medians over 6 cells of the glass alone, which PET-MAD quenched and r²SCAN relaxed. They are from PBE0 with 1/ε∞ of exact exchange, in one snapshot of PET-MAD's zero-point and 300 K vibrations. The channel's edges are HSE06's at r²SCAN's lattice, with the valence edge raised as spin–orbit coupling raises r²SCAN's. The code is our DFT code, but for the channel's lattice and spin–orbit shift and the glass's ε∞, which are VASP's.", "check_against_measurements": {"summary": "This method failed its check, against internal photoemission from one group on 12 channels and photoemission from seven groups on silicon. Between channels, a change in the insulator's conduction edge over the channel's valence edge was 0.68 eV off (root mean square), where 0.5 was allowed and predicting no change gives 0.70. A change of insulator was 0.69 eV off for electrons, against 0.64, and 0.87 for holes, against 0.92. Without silica, both were about twice as far off as predicting no change. Against internal photoemission, the conduction edges of insulators other than silica lay 0.5 eV too low on silicon, on average, and 0.5 eV too high on germanium. Barriers for holes were 0.7 eV too high on average, and Al₂O₃'s and HfO₂'s on silicon 0.9 to 2.3 eV too high. Nine of the alloy channels weren't compared, SiGe among them. The channel's gap, which the barrier for electrons subtracts, is unchecked, as are the density, the permittivity and the bonds.", "properties": {}}, "caveats": ["The potential feels no long-range field, and it sets where the ions near the interface end up, and so the interface's dipole. Melting eight pairs again in r²SCAN moved their mean barriers by up to 0.7 eV, and the standard errors leave that out.", "A stack has a gap if r²SCAN gives it over 0.3 eV at its one k-point. The others are averaged in, and the mean is unsound if they are the majority.", "By our own rule, a cell is partly crystallised if its cations' strongest Bragg peak is over half a perfect crystal's. Glassy ones have 0.15 to 0.4 of it, and some lie between.", "The hybrid's gaps of these glasses can miss those of real films by about 2 eV either way. Silica's is 9.9 eV against a measured 8.9 (Afanas'ev and Stesmans, 2000)."], "against_photoemission": "This very pair wasn't compared. In the check's Al₂Hf₂O₇ on Si, the insulator's conduction edge over the channel's valence edge is 0.76 eV below one group's measured value, and the barrier for holes is 1.77 eV above one group's measured value. This design may miss by another amount.", "this_stack": {"electron_barrier_ev": 1.47, "hole_barrier_ev": 3.79, "r2scan_gap_at_one_k_point_ev": 1.214}, "mean_of_all_stacks": {"electron_barrier_ev": 1.523, "hole_barrier_ev": 3.738, "percent_with_a_gap": 100.0}, "partly_crystallised": false, "strongest_bragg_peak_of_the_cations": 0.246, "mean_atom_of_the_channel_faces": {"bonds_to_insulator_anions": 2.0, "bonds_to_insulator_cations": 0.0, "bonds_along_the_face": 0.0, "share_with_under_four_bonds": 0.0}, "largest_force_left_ev_angstrom": 0.105, "quench_ps": 13.8, "structure_from_learned_potential": {"lattice_angstrom": [[10.88, 0.0, 0.0], [0.0, 10.88, 0.0], [0.0, 0.0, 29.422]], "sites_fractional": [["Si", 0.9834, 0.971, 0.4661], ["Si", 0.2622, 0.282, 0.4636], ["Si", 0.9575, 0.4654, 0.4641], ["Si", 0.2672, 0.7586, 0.4589], ["Si", 0.4577, 0.9816, 0.4695], ["Si", 0.7552, 0.2552, 0.4603], ["Si", 0.4869, 0.4758, 0.4602], ["Si", 0.7665, 0.7711, 0.4663], ["Si", 0.1148, 0.3769, 0.4176], ["Si", 0.3639, 0.1267, 0.4199], ["Si", 0.1198, 0.8673, 0.4164], ["Si", 0.382, 0.6231, 0.4149], ["Si", 0.6239, 0.3686, 0.4133], ["Si", 0.8773, 0.1172, 0.4186], ["Si", 0.6187, 0.8813, 0.4227], ["Si", 0.8652, 0.6217, 0.4192], ["Si", 0.9985, 0.2455, 0.3709], ["Si", 0.2452, 0.9984, 0.3714], ["Si", 0.9951, 0.7426, 0.3709], ["Si", 0.2466, 0.5, 0.3708], ["Si", 0.4945, 0.2429, 0.3704], ["Si", 0.7461, 0.9989, 0.3722], ["Si", 0.5047, 0.7534, 0.3711], ["Si", 0.7466, 0.4999, 0.3696], ["Si", 0.125, 0.125, 0.3236], ["Si", 0.375, 0.375, 0.3236], ["Si", 0.125, 0.625, 0.3236], ["Si", 0.375, 0.875, 0.3236], ["Si", 0.625, 0.125, 0.3236], ["Si", 0.875, 0.375, 0.3236], ["Si", 0.625, 0.625, 0.3236], ["Si", 0.875, 0.875, 0.3236], ["Si", 0.0, 0.0, 0.2773], ["Si", 0.25, 0.25, 0.2773], ["Si", 0.0, 0.5, 0.2773], ["Si", 0.25, 0.75, 0.2773], ["Si", 0.5, 0.0, 0.2773], ["Si", 0.75, 0.25, 0.2773], ["Si", 0.5, 0.5, 0.2773], ["Si", 0.75, 0.75, 0.2773], ["Si", 0.125, 0.375, 0.2311], ["Si", 0.375, 0.125, 0.2311], ["Si", 0.125, 0.875, 0.2311], ["Si", 0.375, 0.625, 0.2311], ["Si", 0.625, 0.375, 0.2311], ["Si", 0.875, 0.125, 0.2311], ["Si", 0.625, 0.875, 0.2311], ["Si", 0.875, 0.625, 0.2311], ["Si", 0.0, 0.25, 0.1849], ["Si", 0.25, 0.0, 0.1849], ["Si", 0.0, 0.75, 0.1849], ["Si", 0.25, 0.5, 0.1849], ["Si", 0.5, 0.25, 0.1849], ["Si", 0.75, 0.0, 0.1849], ["Si", 0.5, 0.75, 0.1849], ["Si", 0.75, 0.5, 0.1849], ["Si", 0.125, 0.125, 0.1387], ["Si", 0.375, 0.375, 0.1387], ["Si", 0.125, 0.625, 0.1387], ["Si", 0.375, 0.875, 0.1387], ["Si", 0.625, 0.125, 0.1387], ["Si", 0.875, 0.375, 0.1387], ["Si", 0.625, 0.625, 0.1387], ["Si", 0.875, 0.875, 0.1387], ["Si", 0.9988, 0.0045, 0.0891], ["Si", 0.2522, 0.2473, 0.0915], ["Si", 0.0029, 0.4933, 0.0931], ["Si", 0.2554, 0.7508, 0.092], ["Si", 0.4984, 0.9986, 0.0915], ["Si", 0.7522, 0.2543, 0.0901], ["Si", 0.5019, 0.4963, 0.0914], ["Si", 0.7511, 0.7531, 0.0936], ["Si", 0.132, 0.3751, 0.0453], ["Si", 0.3679, 0.1154, 0.0433], ["Si", 0.1397, 0.8838, 0.0453], ["Si", 0.3784, 0.6219, 0.0457], ["Si", 0.6279, 0.3785, 0.0413], ["Si", 0.8817, 0.142, 0.0405], ["Si", 0.6314, 0.8793, 0.0461], ["Si", 0.8799, 0.6258, 0.0508], ["Si", 0.0374, 0.246, 0.9909], ["Si", 0.2281, 0.017, 0.987], ["Si", 0.0354, 0.7282, 0.0105], ["Si", 0.2349, 0.5171, 0.998], ["Si", 0.5074, 0.2288, 0.0018], ["Si", 0.7332, 0.0295, 0.0003], ["Si", 0.5227, 0.7327, 0.0031], ["Si", 0.7383, 0.5358, 0.0], ["O", 0.6971, 0.297, 0.7974], ["O", 0.0245, 0.3194, 0.9435], ["O", 0.3715, 0.8256, 0.7901], ["Hf", 0.9611, 0.0661, 0.6982], ["Hf", 0.3909, 0.9501, 0.5854], ["Al", 0.0404, 0.3909, 0.8896], ["Hf", 0.2106, 0.917, 0.7667], ["O", 0.5501, 0.5059, 0.5103], ["O", 0.3537, 0.0316, 0.7526], ["O", 0.713, 0.6532, 0.7036], ["Hf", 0.9088, 0.6835, 0.9192], ["Al", 0.3301, 0.4657, 0.7984], ["O", 0.3108, 0.1857, 0.68], ["Al", 0.3795, 0.301, 0.7136], ["O", 0.3729, 0.3825, 0.4711], ["O", 0.4995, 0.2692, 0.8633], ["O", 0.3587, 0.5025, 0.579], ["Hf", 0.252, 0.4775, 0.6397], ["Al", 0.1661, 0.1742, 0.6472], ["O", 0.9192, 0.0351, 0.8514], ["O", 0.7467, 0.5624, 0.7969], ["O", 0.7287, 0.1372, 0.8698], ["O", 0.8881, 0.3486, 0.8698], ["O", 0.045, 0.9913, 0.7528], ["O", 0.9557, 0.6427, 0.6997], ["Hf", 0.8311, 0.5264, 0.7408], ["O", 0.859, 0.8462, 0.7459], ["O", 0.1775, 0.4338, 0.8579], ["O", 0.7773, 0.8599, 0.8266], ["O", 0.2803, 0.4541, 0.9511], ["O", 0.6752, 0.1909, 0.5004], ["O", 0.9878, 0.7659, 0.8639], ["Hf", 0.8489, 0.2519, 0.6112], ["O", 0.856, 0.3586, 0.4786], ["Al", 0.4595, 0.6962, 0.7729], ["Al", 0.2866, 0.2385, 0.5655], ["O", 0.1264, 0.1266, 0.9818], ["O", 0.3844, 0.9054, 0.6547], ["O", 0.2111, 0.3129, 0.6126], ["O", 0.9365, 0.8904, 0.583], ["O", 0.2595, 0.9734, 0.9341], ["O", 0.7773, 0.0954, 0.5845], ["Hf", 0.1184, 0.6349, 0.7356], ["Hf", 0.6807, 0.695, 0.8399], ["O", 0.7512, 0.7574, 0.901], ["Al", 0.3407, 0.7683, 0.6793], ["O", 0.5127, 0.7233, 0.8602], ["O", 0.607, 0.9685, 0.7062], ["O", 0.2875, 0.3438, 0.7616], ["Hf", 0.7583, 0.9584, 0.8891], ["Hf", 0.6064, 0.1362, 0.5606], ["Al", 0.7924, 0.9365, 0.6028], ["O", 0.9683, 0.7891, 0.9664], ["O", 0.4033, 0.4621, 0.8512], ["O", 0.212, 0.7903, 0.7137], ["O", 0.7997, 0.9889, 0.9535], ["O", 0.5874, 0.5709, 0.6148], ["O", 0.1276, 0.5696, 0.5947], ["O", 0.053, 0.0175, 0.5114], ["O", 0.4464, 0.2651, 0.5601], ["Hf", 0.5274, 0.4288, 0.5696], ["Hf", 0.3311, 0.3449, 0.8985], ["O", 0.6377, 0.921, 0.5749], ["O", 0.6786, 0.4278, 0.7091], ["Hf", 0.4587, 0.0588, 0.686], ["O", 0.4424, 0.2538, 0.9512], ["O", 0.2492, 0.5985, 0.7877], ["O", 0.8176, 0.5214, 0.9505], ["Hf", 0.4105, 0.8335, 0.8976], ["O", 0.4521, 0.6878, 0.7114], ["Hf", 0.7123, 0.2485, 0.7295], ["O", 0.6881, 0.3006, 0.934], ["Hf", 0.8369, 0.7733, 0.6823], ["Hf", 0.5836, 0.1677, 0.91], ["Al", 0.7733, 0.4097, 0.908], ["O", 0.8746, 0.8707, 0.4789], ["O", 0.0301, 0.2402, 0.8028], ["O", 0.6671, 0.3062, 0.5885], ["O", 0.9052, 0.4227, 0.6014], ["O", 0.673, 0.5068, 0.8746], ["O", 0.6094, 0.1177, 0.985], ["Hf", 0.9646, 0.8937, 0.8108], ["Hf", 0.6913, 0.9294, 0.7635], ["O", 0.0138, 0.1683, 0.6025], ["O", 0.6303, 0.6349, 0.9869], ["O", 0.36, 0.8686, 0.4768], ["O", 0.0121, 0.5175, 0.7734], ["O", 0.8823, 0.3487, 0.7401], ["O", 0.7099, 0.717, 0.5138], ["Hf", 0.5626, 0.5533, 0.6825], ["O", 0.213, 0.2503, 0.514], ["O", 0.4854, 0.5253, 0.7779], ["O", 0.1279, 0.6226, 0.9887], ["O", 0.501, 0.0827, 0.619], ["O", 0.4691, 0.0278, 0.5241], ["O", 0.8106, 0.1001, 0.7602], ["O", 0.7552, 0.7662, 0.6204], ["O", 0.4137, 0.4303, 0.6771], ["Hf", 0.5801, 0.4158, 0.8283], ["O", 0.0057, 0.5166, 0.5123], ["O", 0.4419, 0.7673, 0.5689], ["O", 0.6063, 0.7649, 0.7795], ["O", 0.2211, 0.8597, 0.579], ["O", 0.5843, 0.0257, 0.8022], ["O", 0.0694, 0.2271, 0.6966], ["O", 0.2249, 0.6828, 0.5038], ["Al", 0.2299, 0.0434, 0.8769], ["O", 0.26, 0.7313, 0.8824], ["Hf", 0.076, 0.9948, 0.5785], ["Hf", 0.6275, 0.7377, 0.5723], ["Al", 0.4366, 0.978, 0.8025], ["O", 0.3025, 0.6591, 0.6403], ["O", 0.8166, 0.198, 0.6745], ["Hf", 0.8589, 0.1998, 0.8243], ["O", 0.3764, 0.9922, 0.8576], ["O", 0.5807, 0.9727, 0.9041], ["O", 0.5252, 0.2229, 0.7186], ["O", 0.4517, 0.7899, 0.9601], ["O", 0.1501, 0.9664, 0.8313], ["O", 0.846, 0.9542, 0.6626], ["O", 0.2311, 0.2008, 0.8853], ["O", 0.0933, 0.762, 0.7889], ["Al", 0.0071, 0.4971, 0.5689], ["Hf", 0.1397, 0.6428, 0.8485], ["O", 0.1611, 0.4809, 0.6996], ["Hf", 0.073, 0.3401, 0.7513], ["Hf", 0.2711, 0.6799, 0.5681], ["O", 0.1016, 0.0189, 0.657], ["O", 0.0177, 0.5534, 0.8942], ["O", 0.2584, 0.0906, 0.5894]]}, "structure_after_r2scan": {"lattice_angstrom": [[10.88, 0.0, 0.0], [0.0, 10.88, 0.0], [0.0, 0.0, 29.422]], "sites_fractional": [["Si", 0.9839, 0.9723, 0.4644], ["Si", 0.2634, 0.284, 0.4628], ["Si", 0.9571, 0.4689, 0.4624], ["Si", 0.2689, 0.7589, 0.4573], ["Si", 0.458, 0.9815, 0.468], ["Si", 0.7576, 0.2572, 0.4592], ["Si", 0.4879, 0.4765, 0.4594], ["Si", 0.7682, 0.7734, 0.4648], ["Si", 0.1157, 0.3794, 0.4174], ["Si", 0.3647, 0.1281, 0.4196], ["Si", 0.1206, 0.8679, 0.4161], ["Si", 0.3843, 0.6243, 0.4143], ["Si", 0.6245, 0.3693, 0.4131], ["Si", 0.8788, 0.119, 0.4182], ["Si", 0.6194, 0.8831, 0.4224], ["Si", 0.8649, 0.6237, 0.4181], ["Si", 0.9998, 0.2472, 0.3705], ["Si", 0.2462, 0.9988, 0.3709], ["Si", 0.996, 0.7436, 0.3702], ["Si", 0.2481, 0.5008, 0.3705], ["Si", 0.4951, 0.2437, 0.3699], ["Si", 0.7475, 0.0001, 0.3717], ["Si", 0.5061, 0.7546, 0.3705], ["Si", 0.7468, 0.5002, 0.3691], ["Si", 0.125, 0.125, 0.3236], ["Si", 0.375, 0.375, 0.3236], ["Si", 0.125, 0.625, 0.3236], ["Si", 0.375, 0.875, 0.3236], ["Si", 0.625, 0.125, 0.3236], ["Si", 0.875, 0.375, 0.3236], ["Si", 0.625, 0.625, 0.3236], ["Si", 0.875, 0.875, 0.3236], ["Si", 0.0, 0.0, 0.2773], ["Si", 0.25, 0.25, 0.2773], ["Si", 0.0, 0.5, 0.2773], ["Si", 0.25, 0.75, 0.2773], ["Si", 0.5, 0.0, 0.2773], ["Si", 0.75, 0.25, 0.2773], ["Si", 0.5, 0.5, 0.2773], ["Si", 0.75, 0.75, 0.2773], ["Si", 0.125, 0.375, 0.2311], ["Si", 0.375, 0.125, 0.2311], ["Si", 0.125, 0.875, 0.2311], ["Si", 0.375, 0.625, 0.2311], ["Si", 0.625, 0.375, 0.2311], ["Si", 0.875, 0.125, 0.2311], ["Si", 0.625, 0.875, 0.2311], ["Si", 0.875, 0.625, 0.2311], ["Si", 0.0, 0.25, 0.1849], ["Si", 0.25, 0.0, 0.1849], ["Si", 0.0, 0.75, 0.1849], ["Si", 0.25, 0.5, 0.1849], ["Si", 0.5, 0.25, 0.1849], ["Si", 0.75, 0.0, 0.1849], ["Si", 0.5, 0.75, 0.1849], ["Si", 0.75, 0.5, 0.1849], ["Si", 0.125, 0.125, 0.1387], ["Si", 0.375, 0.375, 0.1387], ["Si", 0.125, 0.625, 0.1387], ["Si", 0.375, 0.875, 0.1387], ["Si", 0.625, 0.125, 0.1387], ["Si", 0.875, 0.375, 0.1387], ["Si", 0.625, 0.625, 0.1387], ["Si", 0.875, 0.875, 0.1387], ["Si", 0.999, 0.004, 0.0896], ["Si", 0.2516, 0.2469, 0.0918], ["Si", 0.0026, 0.4937, 0.093], ["Si", 0.2553, 0.7506, 0.0922], ["Si", 0.498, 0.9982, 0.0916], ["Si", 0.7518, 0.2539, 0.0904], ["Si", 0.5015, 0.4965, 0.0917], ["Si", 0.7511, 0.7529, 0.0934], ["Si", 0.1316, 0.374, 0.0455], ["Si", 0.3661, 0.1147, 0.0435], ["Si", 0.1383, 0.8825, 0.0454], ["Si", 0.377, 0.6213, 0.046], ["Si", 0.6267, 0.3777, 0.0416], ["Si", 0.8804, 0.1396, 0.0411], ["Si", 0.6296, 0.8782, 0.0458], ["Si", 0.8798, 0.6261, 0.0501], ["Si", 0.0351, 0.2426, 0.9931], ["Si", 0.2259, 0.0164, 0.988], ["Si", 0.0359, 0.7275, 0.0096], ["Si", 0.235, 0.5158, 0.9985], ["Si", 0.5055, 0.229, 0.0023], ["Si", 0.7304, 0.0292, 0.0012], ["Si", 0.5205, 0.7314, 0.0037], ["Si", 0.7356, 0.5359, 0.0009], ["O", 0.6966, 0.2984, 0.7956], ["O", 0.0174, 0.3174, 0.9458], ["O", 0.3704, 0.8198, 0.7887], ["Hf", 0.9642, 0.064, 0.6965], ["Hf", 0.3905, 0.9497, 0.5834], ["Al", 0.0334, 0.3904, 0.8932], ["Hf", 0.2078, 0.9149, 0.7668], ["O", 0.5508, 0.507, 0.5101], ["O", 0.3524, 0.0264, 0.7517], ["O", 0.7055, 0.6538, 0.7032], ["Hf", 0.9033, 0.6835, 0.9205], ["Al", 0.3352, 0.4677, 0.7916], ["O", 0.3116, 0.1802, 0.6779], ["Al", 0.3803, 0.2965, 0.7105], ["O", 0.3744, 0.3839, 0.4716], ["O", 0.5036, 0.2764, 0.8642], ["O", 0.3592, 0.5008, 0.5785], ["Hf", 0.2476, 0.4784, 0.6383], ["Al", 0.1661, 0.1713, 0.6454], ["O", 0.9168, 0.0365, 0.8512], ["O", 0.7341, 0.5591, 0.796], ["O", 0.7241, 0.1375, 0.8695], ["O", 0.8839, 0.3462, 0.8708], ["O", 0.0431, 0.9882, 0.7518], ["O", 0.9483, 0.6426, 0.6986], ["Hf", 0.8232, 0.528, 0.74], ["O", 0.8567, 0.8448, 0.7459], ["O", 0.1711, 0.4308, 0.8636], ["O", 0.7749, 0.8623, 0.827], ["O", 0.2824, 0.4556, 0.9511], ["O", 0.6787, 0.1932, 0.5001], ["O", 0.9824, 0.7619, 0.8636], ["Hf", 0.8502, 0.2507, 0.6099], ["O", 0.8569, 0.3615, 0.478], ["Al", 0.4665, 0.701, 0.7688], ["Al", 0.2878, 0.2395, 0.5644], ["O", 0.1228, 0.1238, 0.9809], ["O", 0.3792, 0.9057, 0.6531], ["O", 0.2123, 0.3117, 0.6121], ["O", 0.9397, 0.8885, 0.5816], ["O", 0.258, 0.9706, 0.9347], ["O", 0.7808, 0.0941, 0.5833], ["Hf", 0.1097, 0.6359, 0.7353], ["Hf", 0.6786, 0.697, 0.8401], ["O", 0.7484, 0.759, 0.901], ["Al", 0.334, 0.7692, 0.6776], ["O", 0.5121, 0.7246, 0.8601], ["O", 0.6075, 0.9632, 0.7054], ["O", 0.2897, 0.3418, 0.758], ["Hf", 0.7535, 0.9595, 0.8898], ["Hf", 0.6095, 0.1353, 0.5594], ["Al", 0.7954, 0.934, 0.6011], ["O", 0.9727, 0.791, 0.9648], ["O", 0.3976, 0.4583, 0.8455], ["O", 0.2079, 0.7879, 0.7135], ["O", 0.7956, 0.9891, 0.9537], ["O", 0.5877, 0.5697, 0.6138], ["O", 0.1276, 0.5697, 0.5928], ["O", 0.0532, 0.02, 0.51], ["O", 0.4476, 0.2641, 0.56], ["Hf", 0.5282, 0.4276, 0.5688], ["Hf", 0.3275, 0.3481, 0.897], ["O", 0.6426, 0.9191, 0.5726], ["O", 0.6722, 0.4274, 0.7079], ["Hf", 0.4596, 0.0541, 0.6841], ["O", 0.4412, 0.2542, 0.9517], ["O", 0.2321, 0.5855, 0.7873], ["O", 0.8125, 0.5213, 0.9509], ["Hf", 0.405, 0.8297, 0.898], ["O", 0.4521, 0.6943, 0.7082], ["Hf", 0.7127, 0.2487, 0.7274], ["O", 0.688, 0.298, 0.9351], ["Hf", 0.8301, 0.7735, 0.6821], ["Hf", 0.5804, 0.1695, 0.9109], ["Al", 0.7686, 0.4094, 0.9088], ["O", 0.8751, 0.8734, 0.4785], ["O", 0.0234, 0.243, 0.8001], ["O", 0.6686, 0.3046, 0.5887], ["O", 0.909, 0.4202, 0.5994], ["O", 0.6691, 0.5049, 0.8746], ["O", 0.6073, 0.1173, 0.9857], ["Hf", 0.9635, 0.8919, 0.8121], ["Hf", 0.6924, 0.935, 0.7634], ["O", 0.0158, 0.1653, 0.6028], ["O", 0.6276, 0.6336, 0.9868], ["O", 0.3592, 0.8698, 0.4767], ["O", 0.0002, 0.5194, 0.7725], ["O", 0.8797, 0.3525, 0.7351], ["O", 0.7133, 0.7169, 0.5125], ["Hf", 0.5578, 0.5531, 0.6809], ["O", 0.2135, 0.2521, 0.5132], ["O", 0.4837, 0.5324, 0.7734], ["O", 0.1277, 0.6211, 0.9879], ["O", 0.5037, 0.0778, 0.6177], ["O", 0.4713, 0.0277, 0.5228], ["O", 0.8078, 0.1017, 0.7599], ["O", 0.7559, 0.7647, 0.6192], ["O", 0.4105, 0.4292, 0.6754], ["Hf", 0.5798, 0.4179, 0.8266], ["O", 0.0039, 0.5242, 0.5104], ["O", 0.4439, 0.7672, 0.5681], ["O", 0.6091, 0.7686, 0.7791], ["O", 0.2218, 0.8586, 0.5767], ["O", 0.5803, 0.0262, 0.8015], ["O", 0.0703, 0.2258, 0.6956], ["O", 0.2269, 0.6821, 0.5024], ["Al", 0.2293, 0.0407, 0.8774], ["O", 0.2563, 0.725, 0.8813], ["Hf", 0.078, 0.9928, 0.5762], ["Hf", 0.6294, 0.7367, 0.5703], ["Al", 0.4348, 0.973, 0.8018], ["O", 0.2999, 0.6588, 0.6389], ["O", 0.8173, 0.1953, 0.6733], ["Hf", 0.8549, 0.1997, 0.825], ["O", 0.3722, 0.9851, 0.8565], ["O", 0.5763, 0.973, 0.9039], ["O", 0.5267, 0.2198, 0.7156], ["O", 0.4493, 0.785, 0.9597], ["O", 0.1464, 0.9654, 0.8316], ["O", 0.8479, 0.9526, 0.6611], ["O", 0.2374, 0.1975, 0.8854], ["O", 0.0918, 0.7606, 0.7894], ["Al", 0.0057, 0.5006, 0.5665], ["Hf", 0.134, 0.6351, 0.8489], ["O", 0.1566, 0.4845, 0.6987], ["Hf", 0.0668, 0.3427, 0.749], ["Hf", 0.2733, 0.6785, 0.5662], ["O", 0.1043, 0.0154, 0.6565], ["O", 0.0064, 0.5516, 0.8942], ["O", 0.259, 0.0907, 0.5878]]}, "definitions": "The barrier for holes is the channel's valence edge less the insulator's, and that for electrons is the insulator's conduction edge less the channel's. By our own rule, the glass's valence edge passes over one filled level for every 20 anions, which in oxides usually puts it 0.2 to 0.7 eV under the highest, and with nitrogen can put it further. Its conduction edge passes over up to as many empty levels that are spread over fewer than ten atoms.", "run_times": ["r²SCAN and HSE06 on the channel's crystal in our DFT code (8 atoms): 26 s on 16 vCPUs (Intel Xeon).", "melt, quench and vibrations of the glass with PET-MAD, 6 runs (114 atoms): 2,317 to 2,909 s each on 4 vCPUs (AMD EPYC).", "r²SCAN relaxation of the glass in our DFT code, 6 runs (114 atoms): 196 to 564 s each on 16 vCPUs (AMD EPYC, Intel Xeon).", "levels of the glass in our DFT code, once with HSE06 and twice with dielectric-dependent PBE0, 6 runs (114 atoms): 466 to 752 s each on 16 vCPUs (AMD EPYC).", "melt and quench of the insulator on the channel with PET-MAD, 10 runs (218 atoms): 1,031 to 1,303 s each on 16 vCPUs (AMD EPYC).", "r²SCAN relaxation of the stack in our DFT code, 10 runs (218 atoms): 141 to 292 s each on 16 vCPUs (AMD EPYC, Intel Xeon)."]}